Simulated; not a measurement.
{"title": "The residual resistivity of IrAl (CsCl type) with Ti on sites of Al, 6.1 for each 100 of all its sites, which is 12% of its Al sites", "composition, at.%": {"Ir": 50.0, "Al": 43.9, "Ti": 6.1}, "the perfect crystal": "IrAl (CsCl type), Pm-3m (221)", "series": ["The residual resistivity of IrAl (CsCl type) with Ti on sites of Al", "The residual resistivity of IrAl (CsCl type) with defects, about 6 for each 100 of all the crystal's sites", "The residual resistivity of aluminides with Ti on sites of Al, about 6 for each 100 of all the crystal's sites"], "method": "The Kubo–Greenwood formula, summed by our own script on the levels and velocities of plane-wave PAW DFT in VASP 6.6.1, in r²SCAN, PBEsol and LDA, all on structures that PBEsol relaxed at 400 eV on 2×2×2 k-points. Each method has one self-consistent run on each cell, on 8 other inequivalent k-points, at 400 eV, with a Gaussian smearing of 0.1 eV and the PBE PAW datasets Al, Ti_pv and Ir. The runs have no spin, and no moments were tried. A periodic cell conducts perfectly by itself, so each one's conductivity, as a mean over directions, was summed with an added scattering rate η of 0.1 to 0.5 eV (a Lorentzian's half width), and fitted to 1/(ρ + aη) + cη. The result is the cells' mean ρ, and the extrapolation is our own. The atoms are at rest, so it leaves out phonons, as well as grain boundaries, surfaces, spin–orbit coupling and localisation beyond the cell.", "structures found by": "Three supercells of different shapes each had 106 Ir and 106 Al sites. In each, 13 random Al atoms were replaced by Ti. Each cell was shaken and relaxed on the learned potential PET-MAD, and PBEsol then relaxed its atoms and its cell. The disorder is frozen in, and wasn't annealed. We didn't calculate whether the crystal would hold so much, or would hold it in this form, so a real film may instead have other defects, clusters or a second phase.", "our tests": "We compared about 680 of our results with about 3 defects for each 100 sites, in PBEsol, with the dilute limit by another method and program, which they needn't match exactly. In hosts with ample carriers, about 530 defects with no spin gave a median of 0.99 times that limit, with four fifths between 0.78 and 1.22 times, and all between 0.3 and 2.5. Another 70 weak scatterers, whose limit is under 5 µΩ·cm, gave 0.8 to 2.3 times, and 34 that were run with spin 0.2 to 1.9. In semimetals and other hosts with few carriers, 46 gave 0.1 to 3.3 times. That leaves out the cases that we call unresolved and ten whose guests lay in another place, and no larger amount was compared. The functionals share these errors, so their spread is no bound on them.", "lab check": "This method narrowly passed its lab check on crystals. r²SCAN (or PBEsol, for three with moments) was off by a factor of 1.32 on average, where our limit for passing is 1.35, against the measured residual resistivities of 21 crystals with 2 to 26% of vacancies or solutes. It gave 0.6 to 1.3 times the measured value, but 3.5 times for one nitride whose perfect crystal is unstable. It put in the right order all ten pairs that differ only in amount, and whose measured values differ by over 20%. None had interstitials or exchanged atoms, and none was of NiAl, TiN, Ru, Mo, Rh or Ir.", "doubts": ["Spin–orbit coupling, which these values lack, raised the resistivity of a lone defect of their sort by 33% in our other runs.", "Some of these results are doubtful; see the notes after them."], "results": {"r²SCAN": {"the residual resistivity, in µΩ·cm": 76.4, "the same from each cell alone, µΩ·cm": [53.1, 56.7, 119], "the same from η of 0.2 to 0.6 eV, µΩ·cm": 83.8, "the same for the perfect crystal, which should give zero, µΩ·cm": 1.2, "states at the Fermi level, per eV and atom": 0.28, "the perfect crystal's states there": 0.18}, "PBEsol": {"the residual resistivity, in µΩ·cm": 71.5, "the same from each cell alone, µΩ·cm": [52.0, 55.2, 107], "the same from η of 0.2 to 0.6 eV, µΩ·cm": 78.8, "the same for the perfect crystal, which should give zero, µΩ·cm": 2.0, "states at the Fermi level, per eV and atom": 0.29, "the perfect crystal's states there": 0.19}, "LDA": {"the residual resistivity, in µΩ·cm": 71.3, "the same from each cell alone, µΩ·cm": [52.6, 55.8, 106], "the same from η of 0.2 to 0.6 eV, µΩ·cm": 78.4, "the same for the perfect crystal, which should give zero, µΩ·cm": 2.2, "states at the Fermi level, per eV and atom": 0.29, "the perfect crystal's states there": 0.19}}, "the methods' range, as % of their mean": 7, "the resistivity over the number of defects for each 100 of all the sites, µΩ·cm": {"r²SCAN": 12, "PBEsol": 12, "LDA": 12}, "the relaxed cells, in PBEsol": {"density, g/cm³": 13.5, "the perfect crystal's density, g/cm³": 13.6, "swelling over the perfect crystal with as many sites, % by volume (unsure by 0.5 points or more)": 1.6, "the largest principal strain of any cell against the perfect crystal, at equal volumes, % (unsure by up to 2 points)": 4.3, "rms move of the atoms from their sites, Å": 0.05, "shortest and typical distance from an atom of the first element to the nearest of the second, Å": {"Ti–Ti": [2.94, 3.54], "Ti–Al": [2.87, 2.93], "Ti–Ir": [2.57, 2.6], "Al–Al": [2.88, 2.93], "Al–Ir": [2.56, 2.59], "Ir–Ir": [2.9, 2.93]}}, "the first cell": {"vectors, Å": [[-0.001, -12.542, 5.892], [2.944, -6.269, -11.781], [14.726, 3.136, 2.945]], "atoms, Å": [["Al", 4.4, -10.95, -7.36], ["Al", 4.41, -17.26, -4.41], ["Al", 4.42, -14.1, -4.41], ["Al", 4.42, -14.11, -1.48], ["Al", 4.41, -10.96, -4.41], ["Al", 4.4, -10.96, -1.48], ["Al", 4.42, -10.99, 1.46], ["Al", 4.42, -11.0, 4.42], ["Al", 4.39, -7.85, -7.35], ["Al", 4.4, -7.85, -4.42], ["Al", 4.41, -7.85, -1.47], ["Al", 4.42, -7.83, 4.43], ["Al", 4.39, -4.71, -7.36], ["Al", 4.4, -4.71, -4.42], ["Al", 4.41, -4.71, -1.49], ["Al", 7.37, -10.93, -7.35], ["Al", 4.4, -14.12, 1.47], ["Al", 4.42, -1.56, -1.48], ["Al", 4.42, -1.55, 1.47], ["Al", 7.36, -17.27, -4.4], ["Al", 7.37, -14.11, -1.48], ["Al", 7.36, -10.94, -4.4], ["Al", 7.37, -10.97, -1.47], ["Al", 7.36, -10.97, 1.47], ["Al", 7.38, -10.98, 4.41], ["Al", 7.36, -7.83, -7.36], ["Al", 7.35, -7.85, -4.42], ["Al", 7.36, -7.85, -1.47], ["Al", 7.35, -7.82, 1.48], ["Al", 10.31, -14.1, -4.4], ["Al", 7.37, -4.71, -7.36], ["Al", 7.36, -4.72, -1.48], ["Al", 7.36, -4.69, 1.47], ["Al", 10.32, -10.94, -7.36], ["Al", 7.37, -1.56, -1.48], ["Al", 7.37, -1.56, 1.47], ["Al", 10.33, -7.84, -7.37], ["Al", 10.31, -4.72, -10.3], ["Al", 10.32, -14.11, -1.48], ["Al", 10.32, -10.95, -4.42], ["Al", 10.32, -10.96, 1.47], ["Al", 10.31, -7.84, -4.42], ["Al", 10.31, -7.83, -1.46], ["Al", 10.31, -7.81, 1.48], ["Al", 10.32, -7.82, 4.43], ["Al", 13.26, -14.1, -4.42], ["Al", 10.33, -4.72, -7.37], ["Al", 10.31, -4.73, -4.42], ["Al", 10.31, -4.73, -1.47], ["Al", 10.31, -4.7, 1.47], ["Al", 10.31, -4.69, 4.42], ["Al", 10.32, -1.59, -4.43], ["Al", 10.31, -1.58, 1.47], ["Al", 13.26, -7.84, -7.37], ["Al", 10.31, 1.55, 1.48], ["Al", 13.24, -14.12, -1.47], ["Al", 13.26, -10.94, -4.41], ["Al", 13.26, -10.96, -1.46], ["Al", 13.25, -10.96, 1.47], ["Al", 13.26, -10.98, 4.42], ["Al", 13.27, -7.82, -4.42], ["Al", 13.26, -7.82, -1.46], ["Al", 13.27, -7.8, 1.48], ["Al", 13.24, -7.82, 4.42], ["Al", 13.24, -7.82, 7.37], ["Al", 13.25, -4.72, -7.37], ["Al", 13.25, -4.73, -4.42], ["Al", 13.26, -4.72, -1.47], ["Al", 13.26, -4.7, 1.48], ["Al", 13.25, -4.69, 4.42], ["Al", 16.19, -10.95, -4.4], ["Al", 13.26, -1.59, -4.42], ["Al", 13.26, -1.59, -1.48], ["Al", 13.25, -1.59, 1.47], ["Al", 13.25, -1.57, 4.41], ["Al", 13.25, 1.55, 1.48], ["Al", 16.19, -4.72, -7.37], ["Al", 16.19, -10.96, -1.46], ["Al", 16.19, -10.97, 1.47], ["Al", 1.46, -14.12, 1.47], ["Al", 16.19, -7.84, -4.41], ["Al", 16.19, -7.83, -1.46], ["Al", 1.47, -10.98, -1.48], ["Al", 1.45, -10.99, 4.42], ["Al", 16.19, -4.72, -4.41], ["Al", 16.2, -4.7, -1.47], ["Al", 1.47, -7.83, -1.48], ["Al", 1.48, -7.83, 1.48], ["Al", 16.19, -1.56, -4.4], ["Al", 1.47, -4.7, -4.42], ["Al", 1.47, -4.71, -1.49], ["Al", 1.47, -4.7, 1.47], ["Al", 1.46, -1.58, -1.49], ["Ti", 4.42, -7.85, 1.48], ["Ti", 4.43, -4.64, 1.45], ["Ti", 7.36, -14.12, -4.42], ["Ti", 7.36, -7.82, 4.44], ["Ti", 7.35, -4.76, -4.43], ["Ti", 7.35, -14.1, 1.46], ["Ti", 10.33, -10.94, -1.46], ["Ti", 10.33, -10.94, 4.42], ["Ti", 10.32, -1.61, -1.47], ["Ti", 16.17, -14.11, -1.46], ["Ti", 1.46, -10.99, 1.47], ["Ti", 4.43, -14.09, -7.35], ["Ti", 4.4, -7.84, -10.31], ["Ir", 2.94, -12.52, -8.83], ["Ir", 14.71, 3.12, 2.94], ["Ir", 2.94, -15.67, -5.89], ["Ir", 2.94, -15.66, -2.94], ["Ir", 2.94, -12.51, -5.88], ["Ir", 2.95, -12.53, -2.94], ["Ir", 2.94, -12.56, -0.01], ["Ir", 2.94, -12.57, 2.95], ["Ir", 2.93, -9.43, -8.83], ["Ir", 2.93, -9.41, -5.88], ["Ir", 2.94, -9.4, -2.94], ["Ir", 2.94, -9.41, 0.0], ["Ir", 2.95, -9.43, 2.96], ["Ir", 2.93, -6.28, -8.82], ["Ir", 2.94, -6.28, -5.89], ["Ir", 2.94, -6.28, -2.95], ["Ir", 2.95, -6.26, 0.0], ["Ir", 2.96, -6.22, 2.95], ["Ir", 2.94, -3.14, -5.9], ["Ir", 2.94, -3.14, -2.95], ["Ir", 2.94, -3.12, -0.02], ["Ir", 2.94, -0.01, -0.01], ["Ir", 5.89, -15.72, -5.89], ["Ir", 5.88, -15.7, -2.93], ["Ir", 5.89, -12.49, -5.89], ["Ir", 5.89, -12.52, -2.95], ["Ir", 5.88, -12.54, -0.02], ["Ir", 5.89, -12.54, 2.94], ["Ir", 5.89, -9.38, -8.83], ["Ir", 5.88, -9.39, -5.89], ["Ir", 5.89, -9.4, -2.94], ["Ir", 5.89, -9.42, 0.0], ["Ir", 5.89, -9.44, 2.96], ["Ir", 5.89, -9.45, 5.9], ["Ir", 5.88, -6.27, -8.82], ["Ir", 5.87, -6.3, -5.89], ["Ir", 5.88, -6.3, -2.94], ["Ir", 5.88, -6.27, 0.0], ["Ir", 5.88, -6.22, 2.95], ["Ir", 5.89, -3.15, -5.89], ["Ir", 5.89, -3.14, -2.95], ["Ir", 5.9, -3.11, -0.02], ["Ir", 5.9, -3.1, 2.95], ["Ir", 5.9, -0.01, 0.0], ["Ir", 8.84, -15.7, -2.93], ["Ir", 8.83, -12.49, -5.89], ["Ir", 8.84, -12.52, -2.95], ["Ir", 8.85, -12.54, -0.01], ["Ir", 8.85, -12.54, 2.94], ["Ir", 8.84, -9.38, -5.89], ["Ir", 8.84, -9.38, -2.94], ["Ir", 8.83, -9.38, 0.01], ["Ir", 8.84, -9.39, 2.94], ["Ir", 8.83, -9.4, 5.9], ["Ir", 8.84, -6.28, -8.83], ["Ir", 8.84, -6.3, -5.9], ["Ir", 8.83, -6.3, -2.94], ["Ir", 8.83, -6.27, 0.0], ["Ir", 8.84, -6.24, 2.95], ["Ir", 8.83, -3.16, -5.89], ["Ir", 8.83, -3.18, -2.96], ["Ir", 8.83, -3.16, -0.01], ["Ir", 8.84, -3.13, 2.94], ["Ir", 8.85, -0.01, -0.01], ["Ir", 11.78, -15.69, -2.95], ["Ir", 11.79, -12.5, -5.88], ["Ir", 11.79, -12.53, -2.95], ["Ir", 11.79, -12.55, 0.01], ["Ir", 11.78, -12.55, 2.94], ["Ir", 11.79, -9.39, -5.89], ["Ir", 11.79, -9.37, -2.94], ["Ir", 11.79, -9.36, 0.01], ["Ir", 11.79, -9.36, 2.94], ["Ir", 11.79, -9.39, 5.9], ["Ir", 11.78, -6.29, -8.84], ["Ir", 11.78, -6.29, -5.9], ["Ir", 11.78, -6.28, -2.95], ["Ir", 11.78, -6.26, 0.01], ["Ir", 11.78, -6.24, 2.95], ["Ir", 11.78, -6.24, 5.9], ["Ir", 11.78, -3.17, -5.89], ["Ir", 11.78, -3.18, -2.95], ["Ir", 11.79, -3.17, 0.0], ["Ir", 11.78, -3.14, 2.94], ["Ir", 11.78, -0.02, -0.01], ["Ir", 11.78, -0.03, 2.94], ["Ir", 14.72, -15.7, -2.95], ["Ir", 14.71, -12.52, -2.94], ["Ir", 14.71, -12.53, 0.01], ["Ir", 14.72, -12.55, 2.94], ["Ir", 14.73, -9.39, -5.89], ["Ir", 14.72, -9.38, -2.94], ["Ir", 14.72, -9.39, 0.01], ["Ir", 14.72, -9.41, 2.95], ["Ir", 14.71, -9.42, 5.9], ["Ir", 14.72, -6.28, -5.89], ["Ir", 14.73, -6.27, -2.94], ["Ir", 14.73, -6.25, 0.0], ["Ir", 14.73, -6.24, 2.95], ["Ir", 14.72, -6.25, 5.89], ["Ir", 14.72, -3.17, -5.89], ["Ir", 14.72, -3.15, -2.95], ["Ir", 14.72, -3.14, -0.01], ["Ir", 14.73, -3.13, 2.94], ["Ir", 14.71, -0.02, 0.0], ["Ir", 14.72, -0.03, 2.94]]}, "notes_on_the_results": {"doubts": ["In r²SCAN, PBEsol and LDA the cells differ so much that the value is over 15% unsure.", "A cell changed its shape by 4%, which a film's surroundings might not allow."]}, "run_times": ["relaxations with the learned potential PET-MAD, and not DFT, 4 runs (212 atoms): 22 to 33 s each on 4 vCPUs (AMD EPYC).", "PBEsol relaxation, in VASP, 7 runs (212 atoms): 584 to 7,151 s each on 32 vCPUs (AMD EPYC, Intel Xeon).", "r²SCAN single point with optical matrix elements, in VASP, 6 runs (212 atoms): 1,702 to 2,614 s each on 32 vCPUs (AMD EPYC, Intel Xeon).", "PBEsol single point with optical matrix elements, in VASP, 6 runs (212 atoms): 1,143 to 2,821 s each on 32 vCPUs (AMD EPYC, Intel Xeon).", "LDA single point with optical matrix elements, in VASP, 6 runs (212 atoms): 776 to 2,141 s each on 32 vCPUs (AMD EPYC, Intel Xeon)."]}